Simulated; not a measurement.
{"formula": "MgZnO2", "space_group": "Pmc2_1", "property": "a dopant's or impurity's charge states, levels and formation energy", "of": {"defect": "Si on Zn's site"}, "series": ["Guests on Zn's site in MgZnO2 (Pmc2_1)", "Si on Zn's site in different crystals"], "results": {"r²SCAN": {"method": {"name": "r²SCAN supercell at one k-point, searched from several starting structures in PBEsol, corrected for its size, and set against HSE06's band edges, with the energies of the states that are stable or nearly so from a larger supercell of 160 atoms", "program": "VASP 6.6.1 for the supercells and the alignment of the band edges, and our DFT code for the host's permittivities, gap in HSE06 and competing phases, with our own scripts for the search, the relaxations and the size correction", "known_error": "As it's run here, against 16 measured levels of s and p elements on a site (12 in Si or Ge), this method was 0.09 eV off on average, or 7% of the gap (34% at worst), where guessing mid-gap is 31% off. That passed our mark. It gave no value for 2 more. The tests of the method as it's run here weren't blind: the calculation, and our rules for which values count, were refined after results on those cases had been seen, though nothing was fitted to them. Formation energies were checked only for 8 interstitial 3d metals in Si, and were 0.43 eV (16%) from measured ones on average, and mostly too low.", "formation_energies": "They are VASP's, all lowered by 0.12 eV, which is our DFT code's difference from it on single points at a charge of +2, each with its own elements. That is because VASP's PAW files here are lighter."}, "values": {"host_band_gap_in_HSE06_eV": 3.87, "stable_charges": [2, 1], "further_charges_may_be_stable": true, "transition_levels": [{"charges": "+2/+1", "above_valence_band_eV": null, "below_conduction_band_eV": null}], "formation_energy_with_fermi_level_at_valence_band_top_eV": {"+2": -4.69, "+1": null}, "formation_energy_with_fermi_level_in_mid_gap_eV": -0.83, "growth_for_these_energies": {"favours_the_defect": "most", "chemical_potentials_from_elements_at_0_K_eV": {"Si": -3.1, "Zn": 0.0}, "in_equilibrium_with": ["the phases into which the crystal would decompose, in its place", "elemental Zn", "solid ZnO from the Materials Project", "solid MgO from the Materials Project", "solid Mg₂SiO₄ from the Materials Project"]}}, "bader_charges": {"method": "Bader's partition of r²SCAN's density in our DFT code, on VASP's structures and spins, in units of e. They are usually much smaller than formal charges.", "by_the_cell's_charge": {"+2": {"guest": 3.3, "atom_that_it_replaces": 1.27, "nearest_neighbours": [{"element": "O", "count": 4, "mean_charge": -1.66, "in_the_perfect_crystal": -1.5}]}}}, "second_code": {"method": "Our DFT code repeated the stable states in r²SCAN as single points on VASP's structures and spins, with its own PAW files and its own energies of the elements. It then searched each for a lower electronic state, with the spin free and the atoms held. The structures, the band edges, any change in a larger supercell and any hydrogen-like estimate are taken from the first calculation, so those aren't checked.", "formation_energy_from_the_elements_in_mid_gap": {"VASP_eV": -3.8, "dft_eV": -3.92, "difference_as_percent": -3.1}, "search_by_charge": {"+2": "It found no state more than 0.05 eV lower."}}}, "HSE06": {"method": {"name": "HSE06 supercell at one k-point, with the atoms relaxed from where r²SCAN left them after a search in PBEsol, and corrected for its size, with r²SCAN's changes of energy in a larger supercell of 160 atoms", "program": "Our DFT code, after the semilocal runs in VASP 6.6.1, with our own scripts for the search, the relaxations and the size correction", "known_error": "As it's run here, against 18 measured levels of s and p elements on a site (13 in Si or Ge), this method was 0.08 eV off on average, or 9% of the gap (36% at worst), and mostly too high, where guessing mid-gap is 32% off. That passed our mark. The tests of the method as it's run here weren't blind: the calculation, and our rules for which values count, were refined after results on those cases had been seen, though nothing was fitted to them."}, "values": {"host_band_gap_eV": 3.87, "stable_charges": null, "transition_levels": [{"charges": "+2/+1", "above_valence_band_eV": null, "below_conduction_band_eV": null}, {"charges": "+1/0", "above_valence_band_eV": null, "below_conduction_band_eV": null}]}}, "DD-RSH-CAM": {"method": {"name": "DD-RSH-CAM supercell at one k-point, with the atoms relaxed from where r²SCAN left them after a search in PBEsol, and corrected for its size, with r²SCAN's changes of energy in a larger supercell of 160 atoms", "program": "Our DFT code, after the semilocal runs in VASP 6.6.1, with our own scripts for the search, the relaxations and the size correction", "known_error": "As it's run here, against 16 measured levels of s and p elements on a site (13 in Si or Ge), this method was 0.10 eV off on average, or 10% of the gap (42% at worst), and mostly too high, where guessing mid-gap is 31% off. That passed our mark. It gave no value for 2 more. The tests of the method as it's run here weren't blind: the calculation, and our rules for which values count, were refined after results on those cases had been seen, though nothing was fitted to them."}, "values": {"host_band_gap_eV": 5.73, "stable_charges": null, "transition_levels": [{"charges": "+2/+1", "above_valence_band_eV": null, "below_conduction_band_eV": null}, {"charges": "+1/0", "above_valence_band_eV": null, "below_conduction_band_eV": null}]}}}, "agreement": "This defect has settled charges or levels only in r²SCAN, so no other functional confirms them.", "formation_energy_from_the_elements_in_mid_gap": {"about": "The guest comes from its element at 0 K, and any atom that it replaces returns to its own, so no compound limits their chemical potentials. The Fermi level is in the middle of HSE06's gap, and each method has its own lowest charge there. The elements have r²SCAN's structures and magnetic orders in each method, but for weak moments and moves worth under 0.05 eV, and any change that r²SCAN found in a larger supercell is added in each. Unless it's noted otherwise, the r²SCAN and rev-vdW-DF2 values are VASP's, shifted by our DFT code's difference from it on single points in r²SCAN. The HSE06 value comes from the same code and supercells as its levels, with no dispersion forces. The rev-vdW-DF2 value comes from single points in VASP on r²SCAN's structures and spins, at each charge within 0.5 eV of the lowest in r²SCAN. HSE06's and rev-vdW-DF2's formation energies haven't been checked against measurements.", "r²SCAN": {"program": "VASP, shifted towards our DFT code", "charge": 2, "energy_eV": -3.92}, "HSE06": {"program": "our DFT code", "charge": 2, "energy_eV": -4.0, "by_charge_with_fermi_level_at_valence_band_top_eV": {"+2": -7.87}}, "rev-vdW-DF2": {"program": "VASP, shifted towards our DFT code", "charge": 2, "energy_eV": -3.87}, "agreement": {"on_the_sign": "they agree", "spread_eV": 0.13, "spread_as_percent_of_the_mean_size": 3}}, "explaining_quantities": {"about": "These are for the first supercell, and the charges that came out stable, except those whose energy is only an estimate. Each functional relaxes from the last one's structure, and stops once it's predicted to gain under 8 meV more (16 in r²SCAN, after its first step), so distances may be a few hundredths of an Å off its own minimum, or still the last one's. One k-point can split bonds that should be equal, by as much as 6% for a soft centre in a narrow gap, and so a splitting of that size doesn't show a real distortion. A guest's move off its site may be false too. Orbitals are Kohn–Sham ones at the supercell's one k-point, which misses the band edges, and count from that functional's own valence-band top with no correction for the cell's charge, so they aren't transition levels. The nearest atoms needn't all be bonded.", "host_band_edges_on_r²SCAN's_structure_with_the_mean_potentials_aligned": {"r²SCAN": {"valence_band_top_eV": 0.0, "conduction_band_bottom_eV": 2.66}, "HSE06": {"valence_band_top_eV": -0.92, "conduction_band_bottom_eV": 2.95}}, "host_static_permittivity_in_r²SCAN_principal_values": [6.5, 6.9, 7.7], "r²SCAN": {"moments_and_shares": "within VASP's atomic spheres", "nearest_atoms_of_the_replaced_atom_Å": {"O": [1.97, 1.98, 1.98, 1.99]}, "by_charge": {"+2": {"nearest_atoms_Å": {"O": [1.66, 1.66, 1.66, 1.67]}, "guest_off_its_site_Å": 0.01, "largest_move_of_a_host_atom_Å": 0.33, "the_cell's_moment_μB": 0, "highest_filled_orbital": {"eV": -0.14, "percent_on_the_guest": 0}, "lowest_empty_orbital": {"eV": 3.28, "percent_on_the_guest": 1}}}}, "HSE06": {"moments_and_shares": "Hirshfeld's and Voronoi's, in our DFT code", "nearest_atoms_of_the_replaced_atom_Å": {"O": [1.97, 1.98, 1.98, 1.99]}, "by_charge": {"+2": {"is_settled": false, "nearest_atoms_Å": {"O": [1.66, 1.66, 1.66, 1.66]}, "guest_off_its_site_Å": 0.02, "largest_move_of_a_host_atom_Å": 0.33, "the_cell's_moment_μB": 0, "highest_filled_orbital": {"eV": -0.14, "percent_on_the_guest": 0}, "lowest_empty_orbital": {"eV": 4.52, "percent_on_the_guest": 1}}}}, "DD-RSH-CAM": {"moments_and_shares": "Hirshfeld's and Voronoi's, in our DFT code", "nearest_atoms_of_the_replaced_atom_Å": {"O": [1.98, 1.98, 1.98, 1.99]}, "by_charge": {"+2": {"is_settled": false, "nearest_atoms_Å": {"O": [1.65, 1.65, 1.65, 1.65]}, "guest_off_its_site_Å": 0.02, "largest_move_of_a_host_atom_Å": 0.34, "the_cell's_moment_μB": 0, "highest_filled_orbital": {"eV": -0.18, "percent_on_the_guest": 0}, "lowest_empty_orbital": {"eV": 6.4, "percent_on_the_guest": 1}}}}}, "structure": {"host": {"relaxed_in": "r²SCAN", "relaxed_by": "our DFT code", "cell": {"a": 3.265, "b": 5.614, "c": 5.153}, "sites": [["Mg", "2a", 0, 0.1706, 0], ["Zn", "2b", 0.5, 0.333, 0.5002], ["O", "2a", 0, 0.1638, 0.6163], ["O", "2b", 0.5, 0.3324, 0.1146]], "starting_structure": "an ordered model of a disordered alloy, made by putting other elements into a structure from the Materials Project or the Crystallography Open Database and relaxing it with the learned potential PET-OMat"}, "defect_in_r²SCAN": {"supercell_vectors_Å": [[-6.529, 5.614, 5.153], [-6.529, 5.614, -5.153], [-6.529, -5.614, 5.153]], "the_16_nearest_atoms_from_the_guest_by_charge_Å": {"+2": [["O", 0.0, 1.59, 0.49], ["O", -1.36, -0.8, 0.53], ["O", 1.36, -0.8, 0.53], ["O", 0.0, -0.02, -1.67], ["Mg", 1.65, -0.91, -2.55], ["Mg", -1.65, -0.91, -2.55], ["O", 0.0, 0.01, 3.18], ["Mg", -1.62, -0.88, 2.61], ["Mg", 1.62, -0.88, 2.61], ["Mg", 1.65, 2.78, 0.02], ["Mg", -1.65, 2.78, 0.02], ["Zn", 0.0, 1.97, -2.58], ["Mg", 1.6, -2.83, 0.01], ["Mg", -1.61, -2.83, 0.01], ["Zn", 0.0, 1.88, 2.68], ["Zn", 3.35, 0.07, -0.01]]}}}, "notes": {"on all the methods": ["Charges from +2 to 0 were calculated, in a supercell of 64 atoms whose images lie 10.0 Å apart. There, at one mean-value k-point, away from Γ, VASP relaxed 24 defect structures with PBEsol, and then, with r²SCAN, the best at each charge that the defect held. A relaxation stops, often at its first step in the second functional, once it is predicted to gain under 4 meV more in the first or 8 meV in the second (16 after its first step), and that gain is counted. One that runs out of steps may have up to 50 meV left. The size correction (after Kumagai and Oba) uses a static permittivity of 6.5 to 7.7 by axis. Of the structures in PBEsol, 12 began from random distortions, at a charge of +2. Where PBEsol left other forms near the best there, the lowest few were relaxed in r²SCAN too. That stage found no clearly lower state that is counted.", "Only the nearest neighbours are listed, so longer bonds may be left out.", "Every value leaves out spin–orbit coupling, which in r²SCAN hardly changes the host's gap.", "The host was relaxed with its symmetry kept. On a coarser k-mesh that both codes took, VASP's gap with the supercell's PAW files differs from our DFT code's in HSE06 by −0.040 eV (−1.0%), and in DD-RSH-CAM by −0.059 eV (−1.0%). The conduction-band bottom is set by our DFT code's gap, so depths below it from VASP's cells would change by as much against VASP's own.", "DD-RSH-CAM's share of exact exchange comes from the electronic permittivity in r²SCAN, and wasn't made self-consistent. Fitted to the screening in the random-phase approximation on r²SCAN's bands, its inverse range is 1.39 Å⁻¹.", "The search can still miss a lower structure. In 91 settled defects of a random sample, twelve further random starting structures at each charge that they held lowered the least energy at some Fermi level by over 0.1 eV in 11, in r²SCAN's first supercell. The median of those falls was 0.4 eV (17% of the gap), and the largest 1.9 eV. Counting unstable charges too, 27 of 424 states fell by over 0.1 eV. This record's values include no such further random structures.", "To scale any error here, 0.1 eV is 2.6% of this crystal's gap in HSE06. The tests and other runs of ours that the methods' notes cite mostly used earlier builds of the programs."], "on r²SCAN": ["Aligned by the mean electrostatic potential, HSE06's valence-band top lies 0.92 eV below r²SCAN's, and its conduction-band bottom 0.29 eV above r²SCAN's, whose gap is 2.66 eV with the supercell's settings. Unless it is said below, a deep level stays put while those edges move, so its depth changes by that edge's shift.", "With r²SCAN, VASP also relaxed the states that are stable or nearly so in a larger supercell, of 160 atoms whose images lie 13.1 Å apart, and corrected them likewise. That changed their energies by −0.04 eV at +2. The results include those changes, while the structures are the first cell's. Any other charge takes the change of the nearest one that was repeated. Counting from the valence-band top, the first cell alone gave (+2/+1) not settled; (+1/0) not settled.", "The level (+2/+1) isn't settled: at a charge of +1, no state was found that holds its electron, but with a calculated band mass of 0.3 free-electron masses that would be bound too tightly for a hydrogen-like model. It isn't known whether the defect can turn negative.", "At a charge of +2, it has 4 O at 1.66 Å, where Zn had 4 O at 1.98 Å.", "These energies put the crystal 51 meV per atom above its competing phases of other formulas, so it is taken as level with them, which narrows the chemical potentials' range or fixes them.", "These further numbers aren't settled. With a calculated band mass of 0.3 free-electron masses, a hydrogen-like model would bind the electron at a charge of +1 by roughly 0.34 eV, though it doesn't hold for so tight an orbit.", "Whether a charge more negative than +1 is stable isn't known, since that turns on an energy that this method can't give.", "These numbers aren't settled, and are only for information. With the Fermi level at the valence-band top, the formation energy came out at −1.08 eV or less at a charge of +1 and 2.71 eV or less at 0. A bound isn't a run's energy, but that of the next charge with a weakly bound carrier added.", "O₂ is taken as no richer than at 1000 K and 1 bar, and all else is at 0 K. With the Fermi level less than 2.35 eV above the valence-band top its energy is below zero, so it would form until it had pushed the Fermi level back. No growth is in equilibrium with so unstable a crystal. ", "HSE06 often makes so wide a gap too narrow, by a few tenths of an eV or, in the widest, by over 2 eV, so levels may lie further from one edge or both than is given, and one just inside the true gap may be missed. The edges' error also passes into the formation energies of charged states, and of those with a shallow or localised carrier.", "The chemical potentials rest on energies at 0 K in r²SCAN, by our DFT code, of the elements, the host and any competing phases, each relaxed within its symmetry and searched for lower magnetic states in small cells. Those phases were picked from lists of known and predicted crystals by earlier calculations and learned potentials' estimates, so one may have been missed. Unmeasured cells that seem to be only the host with a little of the guest weren't counted."], "on HSE06": ["Our DFT code then relaxed the perfect cell and two of the defect's structures in HSE06, on the same lattice. The perfect cell's atoms moved by up to 0.01 Å, which gained 0.01 eV, and the defect's structures were given the same moves beforehand. The valence-band top and the gap of 3.87 eV are HSE06's by our DFT code for the crystal's own cell, whose atoms were relaxed likewise, but on a k-mesh and with its symmetry kept. That hardly changed the gap.", "At each structure's end our DFT code searched for a lower electronic state, with the net spin free. The atoms were held in that search, so it can miss a state that is lower only once they have moved. For the states that count it found none more than 0.03 eV lower.", "With r²SCAN, VASP also relaxed the states that are stable or nearly so in a larger supercell, of 160 atoms whose images lie 13.1 Å apart, and corrected them likewise. That changed their energies by −0.04 eV at +2. HSE06 wasn't run in that cell, and its energies at those charges are given the same changes. Any other charge takes the change of the nearest one that was repeated.", "As the Fermi level rises through the gap, the defect's charge seems to go from +2 to +1, then 0. (+2/+1) isn't settled: at a charge of +1, no state was found that holds its electron, but with a calculated band mass of 0.3 free-electron masses that would be bound too tightly for a hydrogen-like model. (+1/0) isn't settled: at a charge of +1, no state was found that holds its electron, but with a calculated band mass of 0.3 free-electron masses that would be bound too tightly for a hydrogen-like model. It isn't known whether the defect can turn negative.", "Counting from the valence-band top, the study from r²SCAN's energies, in the same gap, has (+2/+1) not settled; (+1/0) not settled. Not all of that study's levels are settled.", "At a charge of +2, it has 4 O at 1.66 Å, where Zn had 4 O at 1.98 Å.", "In HSE06 some of the charge is in a band at a charge of +1, so that state is left out.", "The defect's own relaxation in HSE06 gained 0.01 eV at +2.", "These further numbers aren't settled. A state at a charge of +1 isn't counted, since some of the charge is in a band. If it is counted, then by HSE06's own states, at +2 and +1, (+2/+1) lies 0.16 eV below the conduction-band bottom. The energy of so spread an electron depends on the cell. At its one k-point, the perfect crystal's lowest empty level lies 0.88 eV above the conduction-band bottom, and the electron gains up to 0.17 eV by exchange with itself.", "HSE06 often makes so wide a gap too narrow, by a few tenths of an eV or, in the widest, by over 2 eV, so levels may lie further from one edge or both than is given, and one just inside the true gap may be missed."], "on DD-RSH-CAM": ["Our DFT code then relaxed the perfect cell and two of the defect's structures in DD-RSH-CAM, on the same lattice. The perfect cell's atoms moved by up to 0.01 Å, which gained 0.01 eV, and the defect's structures were given the same moves beforehand. The valence-band top and the gap of 5.73 eV are DD-RSH-CAM's by our DFT code for the crystal's own cell, whose atoms were relaxed likewise, but on a k-mesh and with its symmetry kept. That widened the gap by 0.01 eV. DD-RSH-CAM's share of exact exchange falls from 100% at short range to 30% at long range, which is the inverse of the crystal's electronic permittivity, and is half way between at 0.3 Å.", "At each structure's end our DFT code searched for a lower electronic state, with the net spin free. The atoms were held in that search, so it can miss a state that is lower only once they have moved. For the states that count it found none more than 0.03 eV lower.", "With r²SCAN, VASP also relaxed the states that are stable or nearly so in a larger supercell, of 160 atoms whose images lie 13.1 Å apart, and corrected them likewise. That changed their energies by −0.04 eV at +2. DD-RSH-CAM wasn't run in that cell, and its energies at those charges are given the same changes. Any other charge takes the change of the nearest one that was repeated.", "As the Fermi level rises through the gap, the defect's charge seems to go from +2 to +1, then 0. (+2/+1) isn't settled: at a charge of +1, no state was found that holds its electron, but with a calculated band mass of 0.3 free-electron masses that would be bound too tightly for a hydrogen-like model. (+1/0) isn't settled: at a charge of +1, no state was found that holds its electron, but with a calculated band mass of 0.3 free-electron masses that would be bound too tightly for a hydrogen-like model. It isn't known whether the defect can turn negative.", "Counting from the valence-band top, the study from r²SCAN's energies, in HSE06's gap of 3.9 eV, has (+2/+1) not settled; (+1/0) not settled. Not all of that study's levels are settled.", "At a charge of +2, it has 4 O at 1.65 Å, where Zn had 4 O at 1.98 Å.", "In DD-RSH-CAM some of the charge is in a band at a charge of +1, so that state is left out.", "The defect's own relaxation in DD-RSH-CAM gained 0.04 eV at +2.", "These further numbers aren't settled. A state at a charge of +1 isn't counted, since some of the charge is in a band. If it is counted, then by DD-RSH-CAM's own states, at +2 and +1, (+2/+1) lies 0.58 eV below the conduction-band bottom. The energy of so spread an electron depends on the cell. At its one k-point, the perfect crystal's lowest empty level lies 0.90 eV above the conduction-band bottom, and the electron gains up to 0.57 eV by exchange with itself.", "In our tests on oxides of Zn, Cd or main-group metals, DD-RSH-CAM's gap was usually wider than the measured one, in nine of them by 0.7 eV on average. So this gap may be too wide, and levels may lie nearer one edge or both than is given."]}, "run_times": ["HSE06 single point, with a search for lower states, in our DFT code (64 atoms): 159 s on 8 vCPUs (AMD EPYC).", "HSE06 relaxation, with a search for lower states, in our DFT code, 3 runs (64 atoms): 133 to 427 s each on 8 vCPUs (AMD EPYC, Intel Xeon).", "HSE06 band edges of the host in our DFT code (8 atoms): 12 s on 16 vCPUs (AMD EPYC).", "HSE06 relaxation of the host's own cell in our DFT code (8 atoms): 16 s on 8 vCPUs (AMD EPYC).", "HSE06 band edges of the host in our DFT code (8 atoms): 24 s on 8 vCPUs (AMD EPYC).", "DD-RSH-CAM single point, with a search for lower states, in our DFT code (64 atoms): 240 s on 8 vCPUs (AMD EPYC).", "DD-RSH-CAM relaxation, with a search for lower states, in our DFT code, 3 runs (64 atoms): 191 to 1,032 s each on 8 vCPUs (AMD EPYC, Intel Xeon).", "DD-RSH-CAM band edges of the host in our DFT code (8 atoms): 14 s on 16 vCPUs (AMD EPYC).", "DD-RSH-CAM relaxation of the host's own cell in our DFT code (8 atoms): 81 s on 8 vCPUs (Intel Xeon).", "DD-RSH-CAM band edges of the host in our DFT code (8 atoms): 54 s on 8 vCPUs (Intel Xeon).", "HSE06 single point of a reference in our DFT code, 2 runs (2 atoms): 11 to 28 s each on 8 vCPUs (AMD EPYC).", "r²SCAN single point, with a search for lower states, in our DFT code, 2 runs (64 atoms): 29 to 53 s each on 8 vCPUs (AMD EPYC, Intel Xeon).", "r²SCAN single point of a reference in our DFT code, 2 runs (2 atoms): 3 to 6 s each on 8 vCPUs (AMD EPYC)."]}